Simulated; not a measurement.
{"formula": "Li2BaTiS4", "space_group": "I-42m", "property": "effective masses", "method": {"name": "r²SCAN without spin–orbit coupling or phonons, as the bare bands' conductivity masses, averaged over each edge's carriers at 300 K", "program": "The DFT code and BoltzTraP2 26.3.1", "known_error": "In our tests against HSE06 with spin–orbit coupling, r²SCAN's mean masses were 8% off for the electrons of 12 semiconductors and 13% off for the holes of nine, which were mostly too light."}, "notes": ["A carrier's mass is the harmonic mean over directions.", "The distance to the next band is the least at one k-point, among the states within 0.1 eV of the edge.", "Coordinates of k are in the reciprocal axes of the conventional cell.", "The remaining notes are on the crystal's structure and ground state.", "The gap in r²SCAN is typically 20 to 30% too narrow, by our tests."], "structure": {"cell": {"a": 6.698, "c": 8.232}, "sites": [["Li", "4d", 0, 0.5, 0.25], ["Ba", "2a", 0, 0, 0], ["Ti", "2b", 0, 0, 0.5], ["S", "8i", 0.1941, 0.1941, 0.3387]], "relaxed_in": "r²SCAN", "starting_structure": "a calculated one from the Alexandria database"}, "values": {"electron_mass_mₑ": 3.0, "electron_masses_by_direction_mₑ": {"in the ab plane": 4.2, "along c": 1.9}, "electron_density_of_states_mass_mₑ": 4.1, "effective_density_of_conduction_states_at_300_K_per_cm3": 2e+20, "conduction_bottom_at": "zone-boundary point k = (0, 0, 1)", "distance_to_the_next_conduction_band_eV": 0.0, "hole_mass_mₑ": 1.1, "hole_masses_by_direction_mₑ": {"in the ab plane": 1.1, "along c": 0.93}, "hole_density_of_states_mass_mₑ": 1.0, "effective_density_of_valence_states_at_300_K_per_cm3": 2.5e+19, "valence_top_at": "zone-boundary point k = (0, 0, 1)", "distance_to_the_next_valence_band_eV": 0.32}, "ground_state": {"method": "r²SCAN", "program": "dft", "energy_above_hull_meV_per_atom": 19, "magnetic_order": "none"}, "run_times": {"this_property": ["r²SCAN single point with band energies, 2 runs (8 atoms, 75 k-points): 17 s (bands at 40 k-points) and 17 s (bands at 69 k-points) on 4 vCPUs (Intel Xeon).", "r²SCAN single point with band energies, 3 runs (8 atoms, 75 k-points): from 10 s (bands at 176 k-points) to 12 s (bands at 320 k-points) on 16 vCPUs (Intel Xeon), summing to 34 s.", "BoltzTraP2, band interpolation and Boltzmann transport (8 atoms, 5 bands, 261 irreducible k-points): 5 s on 4 vCPUs (Intel Xeon).", "Together these used 12 vCPU-minutes."]}}